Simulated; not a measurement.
{"material": "amorphous SiO₂/largely crystalline HfO₂ with an oxide layer of 75% Sn and 25% Sr", "family": "dipole layers between amorphous silica and largely crystalline hafnia", "design": {"dopant": "Sr", "codopant": "Sn", "share": 75}, "added_cations_1e14_per_cm2": {"Sn": 5.44, "Sr": 1.81}, "method": "Learned potentials made this structure. NEP89 quenched the two films, and PET-MAD relaxed them, and then, with every mass set to 25 u, melted the middle of the stack at 5000 K, held it at 3200 K for 4.5 ps, cooled it to 1400 K in 9 ps and then to 100 K, and relaxed it. r²SCAN at 500 eV (PAW, Γ point, dipole correction) then relaxed it for up to 12 steps, towards 0.12 eV/Å. Atoms tagged 0 stayed where the potentials put them, and those tagged 2 moved as one body. The undoped stacks' and crystalline oxides' values were calculated beforehand in the DFT code, with the same PAW files. A threshold shift is the vacuum step of a blank, which is the same stack with a layer of HfO₂, less this stack's.", "check_against_measurements": "This method missed its check: for six elements, differences between mean shifts were 0.32 V off, where 0.25 was allowed and predicting no change gives 0.44. That supports a large change's direction, and not its size. The other quantities are unchecked. No measured shift was compared for Sn. Measured with Sr alone, in other stacks: the most negative of five caps of unknown dose (Kirsch et al., Applied Physics Letters, 2008), whose shifts were 0.25 to 0.6 V in size (Sivasubramani et al., VLSI Symposium 2007).", "limits": "There is no silicon channel, gate metal or fixed charge, and the layer was put at the interface by hand. The potentials have no explicit long-range electrostatics. PET-MAD's energies favour large dipoles more than r²SCAN's do, so it probably exaggerates differences between layers. The slab's free faces can set its gap. The melt's height is fixed by an assumed volume for each oxide, which the added thickness mostly repeats.", "note": "This is one small glass. Its step scatters from glass to glass by 0.6 to 1.2 V, depending on the layer, so only the mean of many is a prediction. A state's shares are as the DFT code divides it among the atoms, and another division would give other shares.", "zero_of_the_shifts": "The blank only adds HfO₂ to HfO₂, which should shift nothing, yet its vacuum step lies 0.26 ± 0.05 V from that of the stack with no layer, for an unknown cause. So the zero of these shifts is unsure by about that much, and those from the blank were mostly more negative than the measured ones.", "threshold_shift_of_all_cells_V": {"mean": -0.288, "standard_error": 0.073, "cells": 123, "mean_from_the_stack_with_no_layer": -0.022}, "r2SCAN": {"vacuum_step_hafnia_less_silica_eV": -1.118, "slab_gap_eV": 1.696, "highest_filled_state_shares": {"O": 0.95, "Si": 0.0, "Hf": 0.05, "Sr": 0.0, "Sn": 0.0}, "lowest_empty_state_shares": {"O": 0.56, "Si": 0.02, "Hf": 0.03, "Sr": 0.01, "Sn": 0.38}, "threshold_shift_V": 0.142, "largest_force_left_eV_per_angstrom": 0.509, "dopants": {"Sn": {"effective_coordination_number": 4.87, "oxygen_bond_angstrom": 2.06, "share_of_its_oxygens_on_Si": 0.38, "share_of_its_oxygens_on_Hf": 0.67}, "Sr": {"effective_coordination_number": 4.94, "oxygen_bond_angstrom": 2.562, "share_of_its_oxygens_on_Si": 0.33, "share_of_its_oxygens_on_Hf": 0.67}}, "Si_O_Si_bridges": 42, "oxygens_on_one_Si": 12, "O_O_bonds": 0}, "structure_from_the_learned_potentials": {"cell_angstrom": [10.5, 10.5, 29.0], "elements": "O O O O O O Si O Si Si Si O O O O O Si Si Si O O O O O O Si Si Si O O O Si O O O O Si O O O O Si O O O O Si Si O O Si Si O O Si O O O O O Si Si Si Si O O O Si O O O Si O O Hf O O Hf O Hf O O O Hf O Hf O O O O Hf O Hf Hf Hf Hf O O O O O O Hf O O O Hf O Hf O O O O Hf O O Hf Hf O O O Hf O O Hf O Hf O O O Hf Hf O O O Hf Hf O O O O Hf O O O Sr Sr Sn Sn Sn Sn O Sn O O O O O Sn O O O O O O O", "tags": "1011100110110100010100100110001000010111100100001000111100111110010101012111221222212211122121112112112221111211222212122112211221112212211122211111111111111111111111", "positions_angstrom": [[7.959, 2.753, 9.463], [5.072, 6.774, 6.315], [5.17, 6.4, 9.927], [5.587, 3.914, 9.603], [1.063, 6.868, 9.544], [7.881, 7.636, 5.977], [1.552, 8.604, 6.32], [5.652, 8.844, 10.347], [4.336, 5.032, 9.586], [4.148, 9.952, 6.152], [7.606, 0.841, 11.609], [0.936, 6.721, 13.701], [2.979, 3.093, 6.222], [4.955, 7.107, 17.593], [3.766, 5.393, 8.044], [9.77, 1.144, 8.409], [4.413, 2.364, 6.453], [3.159, 10.334, 13.359], [8.202, 1.289, 8.813], [3.911, 0.424, 10.102], [1.189, 4.68, 7.804], [5.832, 3.13, 6.145], [0.666, 8.332, 11.735], [2.469, 7.542, 7.184], [9.342, 5.638, 5.256], [10.236, 5.68, 13.379], [4.217, 9.466, 10.782], [9.357, 4.074, 5.703], [6.7, 7.83, 8.169], [0.802, 9.751, 7.183], [0.078, 4.12, 13.115], [0.252, 5.694, 8.665], [4.373, 0.968, 5.605], [9.897, 6.681, 7.664], [2.63, 5.498, 5.721], [7.734, 6.995, 10.283], [3.447, 0.871, 8.606], [6.507, 2.079, 11.469], [0.728, 9.678, 9.633], [7.961, 4.586, 16.562], [7.561, 4.54, 11.283], [7.42, 2.819, 6.425], [1.883, 1.278, 8.423], [3.263, 4.558, 10.63], [0.444, 3.66, 5.615], [4.423, 2.023, 8.042], [1.805, 4.212, 6.347], [0.62, 0.262, 8.423], [2.39, 0.962, 12.59], [3.784, 10.035, 7.745], [9.432, 7.019, 6.124], [6.34, 7.835, 6.591], [4.41, 9.65, 12.417], [9.667, 5.106, 9.727], [6.302, 7.496, 9.701], [9.239, 5.876, 14.689], [8.34, 2.939, 5.017], [7.462, 1.465, 7.358], [2.318, 8.962, 13.709], [2.969, 8.486, 10.437], [4.042, 3.21, 16.145], [8.587, 5.722, 10.796], [0.87, 8.353, 13.335], [3.541, 6.37, 6.77], [8.438, 3.956, 7.101], [7.82, 0.283, 10.038], [2.795, 9.296, 5.447], [6.821, 3.334, 10.448], [5.598, 9.187, 6.027], [7.15, 10.151, 12.589], [0.24, 7.899, 5.58], [1.347, 8.303, 10.28], [7.729, 3.073, 21.965], [7.722, 8.832, 15.347], [4.15, 6.672, 19.522], [2.954, 2.047, 16.771], [7.728, 10.074, 21.965], [3.89, 1.32, 22.462], [3.646, 4.993, 20.356], [1.225, 6.569, 23.557], [7.772, 1.322, 23.922], [10.257, 6.571, 22.163], [10.256, 3.07, 22.165], [7.942, 2.764, 19.726], [2.519, 4.819, 23.933], [1.225, 3.069, 23.558], [0.402, 9.696, 19.405], [1.226, 2.186, 19.048], [9.225, 1.289, 20.357], [7.772, 4.821, 23.92], [6.479, 3.068, 23.552], [4.177, 8.49, 20.355], [9.142, 4.82, 22.45], [9.615, 5.928, 16.938], [6.101, 5.177, 17.528], [8.404, 10.042, 19.596], [0.079, 1.319, 23.978], [8.543, 1.133, 15.29], [6.764, 0.93, 19.722], [5.332, 1.318, 23.983], [0.56, 0.14, 16.801], [9.027, 2.296, 17.865], [1.225, 10.068, 23.558], [0.078, 4.82, 23.979], [2.478, 6.572, 21.976], [5.56, 2.517, 16.072], [1.282, 8.54, 17.971], [8.738, 4.632, 20.282], [5.068, 10.233, 19.57], [10.255, 10.069, 22.166], [4.23, 4.409, 17.275], [3.798, 1.106, 20.376], [5.003, 10.069, 22.17], [6.479, 6.568, 23.551], [2.52, 1.322, 23.934], [5.332, 8.318, 23.983], [6.566, 8.582, 17.117], [9.142, 1.32, 22.45], [0.419, 2.361, 15.101], [2.477, 3.074, 21.975], [7.73, 6.573, 21.965], [8.09, 6.556, 19.748], [10.354, 7.885, 16.654], [2.52, 8.321, 23.932], [3.891, 8.319, 22.46], [8.92, 8.276, 20.397], [0.505, 2.294, 17.101], [5.332, 4.819, 23.983], [7.771, 8.32, 23.919], [2.822, 10.13, 18.556], [1.788, 0.563, 19.968], [7.509, 2.587, 16.403], [0.078, 8.318, 23.98], [5.003, 3.069, 22.17], [3.927, 0.342, 14.688], [6.479, 10.068, 23.552], [9.143, 8.319, 22.449], [6.161, 5.852, 19.483], [2.29, 6.981, 18.722], [7.69, 6.848, 17.621], [5.004, 6.568, 22.168], [3.89, 4.819, 22.461], [2.477, 10.075, 21.976], [9.92, 6.338, 18.835], [2.679, 8.719, 16.474], [2.579, 3.332, 12.652], [1.291, 4.728, 19.618], [9.473, 2.437, 13.815], [7.298, 5.412, 14.307], [3.439, 0.068, 16.569], [6.459, 8.749, 13.744], [9.361, 6.202, 12.125], [3.79, 6.952, 15.696], [0.372, 4.377, 17.183], [10.194, 9.184, 14.047], [7.727, 3.44, 14.272], [9.005, 1.49, 12.164], [6.646, 8.831, 19.257], [9.499, 9.764, 15.836], [5.263, 8.488, 15.318], [5.227, 10.197, 17.522], [5.861, 5.759, 15.54], [6.682, 3.328, 18.313], [6.748, 6.901, 13.087], [8.323, 9.795, 17.589], [3.55, 3.75, 14.744]]}, "structure_after_r2SCAN": {"cell_angstrom": [10.5, 10.5, 29.0], "elements": "O O O O O O Si O Si Si Si O O O O O Si Si Si O O O O O O Si Si Si O O O Si O O O O Si O O O O Si O O O O Si Si O O Si Si O O Si O O O O O Si Si Si Si O O O Si O O O Si O O Hf O O Hf O Hf O O O Hf O Hf O O O O Hf O Hf Hf Hf Hf O O O O O O Hf O O O Hf O Hf O O O O Hf O O Hf Hf O O O Hf O O Hf O Hf O O O Hf Hf O O O Hf Hf O O O O Hf O O O Sr Sr Sn Sn Sn Sn O Sn O O O O O Sn O O O O O O O", "tags": "1011100110110100010100100110001000010111100100001000111100111110010101012111221222212211122121112112112221111211222212122112211221112212211122211111111111111111111111", "positions_angstrom": [[7.952, 2.753, 9.465], [5.072, 6.774, 6.315], [5.135, 6.422, 9.93], [5.567, 3.939, 9.588], [1.081, 6.852, 9.526], [7.881, 7.636, 5.977], [1.552, 8.604, 6.32], [5.631, 8.833, 10.384], [4.323, 5.05, 9.577], [4.148, 9.952, 6.152], [7.534, 0.845, 11.541], [0.832, 6.794, 13.694], [2.979, 3.093, 6.222], [4.736, 7.152, 17.39], [3.766, 5.393, 8.044], [9.77, 1.144, 8.409], [4.413, 2.364, 6.453], [3.036, 10.445, 13.255], [8.202, 1.289, 8.813], [3.913, 0.422, 10.097], [1.189, 4.68, 7.804], [5.832, 3.13, 6.145], [0.582, 8.296, 11.66], [2.469, 7.542, 7.184], [9.342, 5.638, 5.256], [10.126, 5.766, 13.317], [4.185, 9.464, 10.755], [9.357, 4.074, 5.703], [6.7, 7.83, 8.169], [0.802, 9.751, 7.183], [-0.022, 4.208, 13.051], [0.252, 5.694, 8.665], [4.373, 0.968, 5.605], [9.897, 6.681, 7.664], [2.63, 5.498, 5.721], [7.712, 6.993, 10.238], [3.447, 0.871, 8.606], [6.448, 2.094, 11.43], [0.73, 9.68, 9.626], [7.715, 4.636, 16.291], [7.549, 4.547, 11.259], [7.42, 2.819, 6.425], [1.883, 1.278, 8.423], [3.246, 4.605, 10.644], [0.444, 3.66, 5.615], [4.423, 2.023, 8.042], [1.805, 4.212, 6.347], [0.62, 0.262, 8.423], [2.383, 1.117, 12.471], [3.784, 10.035, 7.745], [9.432, 7.019, 6.124], [6.34, 7.835, 6.591], [4.331, 9.668, 12.414], [9.665, 5.091, 9.716], [6.279, 7.499, 9.688], [9.046, 5.953, 14.555], [8.34, 2.939, 5.017], [7.462, 1.465, 7.358], [2.116, 9.135, 13.594], [2.942, 8.483, 10.449], [3.692, 3.637, 16.175], [8.563, 5.729, 10.741], [0.718, 8.412, 13.247], [3.541, 6.37, 6.77], [8.438, 3.956, 7.101], [7.756, 0.265, 9.992], [2.795, 9.296, 5.447], [6.797, 3.343, 10.42], [5.598, 9.187, 6.027], [7.057, 10.192, 12.542], [0.24, 7.899, 5.58], [1.326, 8.293, 10.241], [7.391, 3.084, 21.716], [7.397, 8.922, 15.136], [3.9, 6.598, 19.348], [2.657, 2.371, 16.468], [7.39, 10.085, 21.717], [3.552, 1.33, 22.214], [3.358, 4.94, 20.148], [0.887, 6.579, 23.309], [7.434, 1.332, 23.674], [9.919, 6.581, 21.915], [9.918, 3.081, 21.917], [7.627, 2.768, 19.528], [2.181, 4.83, 23.685], [0.887, 3.079, 23.309], [0.093, 9.662, 19.111], [0.944, 2.147, 18.794], [8.927, 1.321, 20.084], [7.434, 4.831, 23.672], [6.141, 3.078, 23.303], [3.877, 8.471, 20.091], [8.804, 4.83, 22.201], [9.353, 6.013, 16.765], [5.955, 5.216, 17.374], [8.085, 10.072, 19.373], [-0.259, 1.329, 23.73], [8.377, 1.202, 15.122], [6.439, 0.965, 19.465], [4.994, 1.328, 23.735], [0.628, 0.102, 16.455], [8.751, 2.373, 17.574], [0.887, 10.078, 23.31], [-0.26, 4.83, 23.731], [2.14, 6.583, 21.728], [5.2, 3.072, 15.764], [1.011, 8.387, 17.817], [8.471, 4.646, 19.998], [4.729, 10.23, 19.317], [9.917, 10.079, 21.918], [3.974, 4.686, 17.407], [3.437, 1.075, 20.088], [4.665, 10.079, 21.922], [6.141, 6.578, 23.303], [2.182, 1.333, 23.686], [4.994, 8.328, 23.734], [6.256, 8.674, 16.886], [8.804, 1.33, 22.202], [0.312, 2.374, 14.898], [2.139, 3.084, 21.726], [7.392, 6.583, 21.716], [7.856, 6.584, 19.562], [10.075, 7.931, 16.428], [2.182, 8.332, 23.683], [3.553, 8.329, 22.212], [8.605, 8.318, 20.155], [0.244, 2.438, 16.904], [4.994, 4.829, 23.734], [7.433, 8.331, 23.671], [2.493, 10.04, 18.295], [1.439, 0.52, 19.749], [7.215, 2.647, 16.156], [-0.26, 8.328, 23.731], [4.665, 3.079, 21.922], [3.711, 0.401, 14.657], [6.141, 10.078, 23.304], [8.805, 8.329, 22.201], [5.931, 5.88, 19.288], [2.038, 6.869, 18.54], [7.448, 6.867, 17.417], [4.666, 6.578, 21.92], [3.552, 4.829, 22.213], [2.139, 10.085, 21.727], [9.741, 6.466, 18.633], [2.445, 8.344, 16.231], [2.471, 3.476, 12.589], [1.006, 4.721, 19.548], [9.341, 2.496, 13.662], [7.107, 5.43, 14.156], [2.866, 0.092, 16.368], [6.174, 8.745, 13.504], [9.318, 6.292, 12.041], [3.679, 6.81, 15.662], [0.106, 4.44, 16.985], [9.973, 9.203, 13.877], [7.561, 3.471, 14.076], [8.958, 1.488, 12.048], [6.348, 8.892, 18.96], [9.275, 9.808, 15.635], [4.928, 8.35, 15.038], [4.832, 10.211, 17.236], [5.609, 5.827, 15.371], [6.433, 3.334, 18.04], [6.569, 6.886, 12.924], [8.085, 9.855, 17.341], [3.079, 4.819, 15.07]]}, "run_times": ["melt and quench of 2 cells with the learned potential PET-MAD, 64 runs (166 atoms): 2,169 to 5,450 s each on 4 vCPUs (AMD EPYC, Intel Xeon).", "r²SCAN relaxation, 127 runs (166 atoms): 110 to 1,096 s each on 16 vCPUs (AMD EPYC, Intel Xeon).", "HSE06 single point, 4 runs (166 atoms): 696 to 1,161 s each on 16 vCPUs (Intel Xeon)."]}